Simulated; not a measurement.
{"material": "amorphous Hf₆₂Al₂₇Zr₁₁ oxide", "nominal_atomic_percent": {"Al": 9.42, "Hf": 21.64, "O": 65.1, "Zr": 3.84}, "how_its_cells_were_made": "The learned potential PET-MAD-S 1.6 cooled 6 melts of about 102 atoms (starting temperature 4000 to 4500 K) at 88 to 98 K/ps, with its pressure corrected to DFT's, to 45% of their starting temperature, and then to 300 K in a few ps. VASP, in r²SCAN+rVV10 without spin, then relaxed each glass's atoms and volume at 0 K. Springs kept the hot anions from pairing. So fast a quench leaves more disorder than a real glass has, and the composition may really crystallise or unmix.", "cell": "Number 2 of 6. One cell's values scatter about the glass's.", "atoms_in_the_cell": {"Al": 10, "Hf": 22, "O": 67, "Zr": 4}, "structure": {"method": "A learned potential's quench, last relaxed in r²SCAN+rVV10 by our DFT code.", "cubic_cell_side_angstrom": 10.636, "positions_angstrom": {"Al": [[6.32, 1.64, 8.69], [4.93, 8.2, 1.51], [0.91, 10.38, 9.84], [5.27, 4.64, 3.82], [4.94, 1.6, 3.46], [3.37, 5.13, 5.88], [0.72, 2.96, 9.56], [10.46, 6.2, 2.56], [9.4, 0.96, 4.94], [9.02, 7.67, 7.86]], "Hf": [[0.54, 5.25, 7.06], [1.66, 1.71, 7.12], [3.41, 2.39, 0.88], [5.37, 2.72, 6.18], [9.62, 8.4, 4.33], [6.59, 9.57, 4.41], [9.2, 8.64, 0.98], [9.35, 5.45, 10.48], [0.97, 8.86, 6.91], [8.81, 0.0, 7.56], [4.11, 10.26, 6.68], [3.5, 7.49, 8.64], [2.45, 5.86, 1.11], [1.71, 0.54, 3.88], [3.91, 4.23, 8.76], [9.6, 2.72, 1.99], [7.87, 4.39, 7.83], [3.87, 10.19, 9.99], [7.23, 6.8, 2.81], [6.51, 3.8, 1.01], [6.54, 0.48, 1.11], [6.52, 8.15, 9.55]], "O": [[7.54, 7.85, 4.92], [2.82, 5.69, 7.55], [5.4, 1.06, 10.06], [5.12, 4.87, 6.42], [2.45, 0.69, 0.25], [2.17, 9.04, 9.42], [8.77, 7.38, 9.71], [0.69, 1.91, 2.57], [10.16, 1.16, 6.52], [7.77, 6.32, 7.29], [3.21, 1.71, 2.91], [6.68, 5.55, 4.48], [0.67, 1.32, 9.03], [3.25, 5.9, 9.93], [0.9, 3.49, 7.87], [10.41, 10.41, 4.1], [1.94, 10.56, 6.02], [5.4, 8.88, 5.84], [7.53, 4.59, 10.04], [9.19, 6.35, 3.91], [1.6, 6.02, 3.07], [6.3, 0.43, 3.12], [5.42, 6.86, 8.2], [2.96, 8.39, 6.9], [4.04, 6.66, 5.06], [8.03, 4.27, 2.34], [0.92, 7.91, 5.08], [3.44, 3.06, 7.04], [4.51, 8.16, 10.35], [10.45, 9.99, 0.5], [9.55, 4.65, 6.08], [4.77, 3.78, 10.55], [6.51, 7.4, 0.88], [3.12, 0.63, 8.16], [10.27, 3.5, 0.19], [4.51, 0.97, 5.11], [5.62, 5.23, 2.2], [5.92, 3.34, 8.27], [7.68, 8.95, 8.05], [8.03, 1.47, 8.62], [1.56, 2.24, 5.07], [9.66, 4.9, 8.6], [0.53, 6.05, 0.68], [8.18, 8.95, 2.79], [5.86, 3.0, 4.16], [7.41, 3.35, 6.17], [2.84, 9.55, 3.67], [10.6, 8.04, 2.51], [10.42, 4.34, 3.0], [3.65, 4.22, 4.3], [7.85, 2.05, 1.04], [5.66, 8.14, 3.16], [8.94, 2.32, 3.96], [2.57, 3.99, 1.75], [1.61, 4.94, 5.42], [8.0, 0.02, 5.5], [4.81, 9.99, 1.22], [8.86, 6.55, 1.49], [3.42, 7.38, 1.98], [0.19, 7.1, 7.8], [10.45, 9.73, 8.42], [5.31, 2.23, 1.74], [2.46, 3.26, 9.83], [7.51, 9.68, 0.1], [4.93, 9.38, 8.42], [9.56, 8.71, 6.38], [5.72, 0.98, 7.21]], "Zr": [[6.0, 6.87, 6.11], [1.71, 3.73, 3.67], [2.64, 7.63, 3.95], [8.44, 4.26, 4.5]]}}, "density": {"method": "The volume that VASP's r²SCAN+rVV10 gave after the learned potential's quench.", "known_error": "It was 4% from the measured density (root mean square) in 45 oxide glasses and dense films.", "g_per_cm3": 7.77}, "thermal_conductivity": {"method": "Calculated by the harmonic theory of Allen and Feldman, in r²SCAN+rVV10 without spin, by our plane-wave PAW DFT code. That relaxed the cell's atoms again at its volume, to 0.003 eV/Å, and found its force constants by perturbation theory, at 500 eV and Γ. They were interpolated to 4×4×4 wavevectors, with the long-ranged forces of the Born charges. A mode's diffusivity sums its couplings to the others by the heat flux, and we gave that sum's delta function a Gaussian's standard deviation of 1.2 meV, which is four spacings of the lower half of the modes. The modes have Bose–Einstein statistics, and the structure is frozen at every temperature. Anharmonicity, the long free paths of sound waves, any electrons' heat and a film's interfaces are left out.", "known_error": "It usually reads low, and it failed its check on films. For about 55 bulk oxide glasses at room temperature, it gave a median 0.8 of the measured value, and 0.65 to 1.1 for eight in ten. About a quarter of those were measured as diffusivities, which we multiplied by our own heat capacities. For 19 oxide and nitride films the median was 0.8 too, but that range was 0.5 to 1.6, and it predicted the changes between one laboratory's films no better than assuming none. In–Zn and In–Ga–Zn oxides read 0.45 to 0.75, and no oxide of Hf or Zr could be checked. Other temperatures are nearly unchecked, and the cold values can be much lower still, as Si₃N₄'s was at 100 K.", "at_300_k_w_per_m_k": 0.852, "along_x_y_and_z_at_300_k_w_per_m_k": [0.812, 0.836, 0.907], "by_temperature_w_per_m_k": {"100 K": 0.391, "150 K": 0.554, "200 K": 0.683, "250 K": 0.78, "300 K": 0.852, "400 K": 0.944, "500 K": 0.996, "600 K": 1.03}}, "dielectric_response": {"method": "Perturbation theory in r²SCAN+rVV10 by our DFT code, on a shifted 2×2×2 mesh, with the ions' part from the harmonic modes at Γ. One soft mode can dominate that part in a cell.", "known_error": "These weren't themselves checked against measurements. In 356 oxide cells both constants were a median 2% above those of a method in VASP, whose static constant erred by about 25% against measured oxides. That one was 1.6 to 1.8 times too high for five of nine films with much La or Zr, and only 0.4 to 0.6 of the four highest measured constants, those of Nb₂O₅, SrTa₂O₆, LaLuO₃ and a bismuth borate.", "electronic_dielectric_constant": 4.14, "static_dielectric_constant": 19.4, "mean_born_charges_e": {"Al": 2.98, "Hf": 4.91, "O": -2.36, "Zr": 5.15}}, "run_times": ["r²SCAN+rVV10 relaxation, perturbation theory with a field and Allen–Feldman sums in our DFT code (103 atoms): 774 s on 16 vCPUs (AMD EPYC)."]}